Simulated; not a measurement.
{"formula": "YSF", "space_group": "P6_3/mmc", "property": "phonon spectrum", "method": {"name": "harmonic phonons by finite displacements in r²SCAN", "program": "Our DFT code for the forces and phonopy 4.13 for the interpolation, with our own scripts for the force constants and sums", "known_error": "In our tests of r²SCAN, 11 of 136 crystals with a measured structure had an imaginary mode, and in 7 crystals whose lowest mode was at 20i to 73i cm⁻¹, VASP's lay within 9 cm⁻¹ of it."}, "notes": ["The force constants are from frozen waves at 8 distinct wavevectors, on a superlattice that is at least 16 Å across.", "The LO–TO splitting is from Born charges and ε∞ found by perturbation theory in our DFT code with r²SCAN.", "The zone's boundary is listed only where a wave doubles the cell.", "The dispersion's lines are in the reciprocal axes of the conventional cell, and run from Γ up to the wave that doubles the primitive cell. A point with * is interpolated, which is least sure for the lowest branches, and can make a real mode imaginary. At ζ = 0 the longitudinal modes have their shift for that direction.", "A negative frequency is an imaginary one.", "The remaining notes are on the crystal's structure and ground state.", "A real form can lie above another if it is made at high pressure or temperature. DFT can also misrank two forms, as r²SCAN puts rutile above anatase, and hcp Co above bcc.", "The gap in r²SCAN is typically 20 to 30% too narrow, by our tests."], "caution": "Some of these results are doubtful; see the notes after them.", "values": {"has_imaginary_modes": true, "most_imaginary_frequency_cm-1": -114, "most_imaginary_at": "Γ", "highest_frequency_cm-1": 533, "optical_frequencies_at_gamma_cm-1": [-114, -114, 38, 38, 38, 38, 50, 50, 104, 123, 154, 201, 201, 204, 204, 206, 206, 210, 210, 222, 225, 225, 226, 226, 265, 300, 334, 354, 371, 496, 496, 496, 496], "frequencies_at_zone_boundary_cm-1": {"A": [-114, -114, 21, 21, 21, 21, 47, 47, 47, 47, 61, 61, 146, 146, 202, 202, 202, 202, 208, 208, 208, 208, 226, 226, 226, 226, 273, 273, 344, 344, 376, 376, 496, 496, 496, 496], "M": [-27, -26, 72, 84, 97, 98, 120, 120, 128, 142, 144, 156, 196, 205, 207, 213, 214, 219, 220, 220, 227, 232, 238, 239, 250, 255, 279, 288, 292, 295, 329, 329, 481, 482, 487, 487], "L": [-26, -26, 78, 78, 97, 97, 120, 120, 140, 140, 143, 143, 206, 206, 210, 210, 214, 214, 219, 219, 229, 229, 238, 238, 253, 253, 284, 284, 294, 294, 329, 329, 482, 482, 487, 487]}, "dispersion_cm-1": {"(ζ, 0, 0)": {"ζ = 0": [-114, -114, 0, 0, 0, 37, 37, 38, 38, 50, 50, 104, 123, 154, 201, 204, 204, 206, 206, 210, 210, 220, 222, 225, 226, 226, 265, 300, 334, 354, 366, 371, 496, 496, 496, 496], "ζ = 1/4": [-88, -88, 55, 72, 74, 86, 87, 88, 104, 129, 129, 148, 168, 169, 193, 203, 206, 209, 212, 215, 220, 221, 223, 224, 265, 269, 279, 282, 309, 324, 367, 373, 478, 481, 492, 492], "ζ = 1/2": [-27, -26, 72, 84, 97, 98, 120, 120, 128, 142, 144, 156, 196, 205, 207, 213, 214, 219, 220, 220, 227, 232, 238, 239, 250, 255, 279, 288, 292, 295, 329, 329, 481, 482, 487, 487]}, "(ζ, ζ, 0)": {"ζ = 0": [-114, -114, 0, 0, 0, 37, 37, 38, 38, 50, 50, 104, 123, 154, 201, 204, 204, 206, 206, 210, 210, 220, 222, 225, 226, 226, 265, 300, 334, 354, 366, 371, 496, 496, 496, 496], "ζ = 1/3*": [60, 78, 102, 104, 104, 113, 118, 118, 154, 154, 164, 164, 184, 184, 197, 198, 198, 199, 219, 220, 227, 227, 230, 230, 260, 260, 277, 277, 289, 289, 382, 382, 383, 383, 533, 533], "ζ = 1/2": [-27, -26, 72, 84, 97, 98, 120, 120, 128, 142, 144, 156, 196, 205, 207, 213, 214, 219, 220, 220, 227, 232, 238, 239, 250, 255, 279, 288, 292, 295, 329, 329, 481, 482, 487, 487]}, "(0, 0, ζ)": {"ζ = 0": [-114, -114, 0, 0, 0, 37, 37, 38, 38, 50, 50, 104, 123, 155, 201, 201, 204, 204, 206, 206, 210, 210, 225, 225, 226, 226, 265, 283, 334, 354, 371, 379, 496, 496, 496, 496], "ζ = 1/4*": [-114, -114, 11, 11, 30, 30, 31, 43, 43, 49, 49, 88, 134, 153, 202, 202, 203, 203, 207, 207, 209, 209, 225, 225, 226, 226, 267, 280, 337, 351, 373, 378, 496, 496, 496, 496], "ζ = 1/2": [-114, -114, 21, 21, 21, 21, 47, 47, 47, 47, 61, 61, 146, 146, 202, 202, 202, 202, 208, 208, 208, 208, 226, 226, 226, 226, 273, 273, 344, 344, 376, 376, 496, 496, 496, 496]}}, "density_of_states": {"bin_width_cm-1": 40, "percent_of_modes": [1, 7, 11, 10, 8, 26, 8, 8, 3, 4, 1, 3, 5, 1], "percent_imaginary": 4.0}, "mean_frequency_cm-1": null, "zero_point_energy_meV_per_atom": null, "vibrational_entropy_J_per_K_mol_atoms": null, "isochoric_heat_capacity_J_per_K_mol_atoms": null}, "structure": {"cell": {"a": 4.039, "c": 16.784}, "sites": [["Y", "2a", 0, 0, 0], ["Y", "2c", "1/3", "2/3", 0.25], ["S", "4f", "1/3", "2/3", 0.0861], ["F", "2b", 0, 0, 0.25], ["F", "2d", "1/3", "2/3", 0.75]], "relaxed_in": "r²SCAN", "starting_structure": "a measured one from the Crystallography Open Database"}, "ground_state": {"method": "r²SCAN", "program": "our DFT code", "energy_above_hull_meV_per_atom": 40, "magnetic_order": "none"}, "notes_on_the_results": {"notes": ["There are imaginary modes at 6 of the 8 wavevectors that were calculated. The lowest calculated mode is 114i cm⁻¹ at Γ. It has 100% of its kinetic energy on F, and moves the atoms mostly along c. F moves furthest. So the crystal would distort at 0 K, unless zero-point motion prevents it. Heat can make such a structure stable, which harmonic phonons can't show.", "The optical frequencies at Γ are without the shift of the longitudinal modes, which takes none above the highest.", "The sums over the modes don't count as values, since they need every mode to be real. With every imaginary mode, which is 4.0% of all, taken as a real one of the same size, the sums over the zone give a mean frequency of 223 cm⁻¹, a zero-point energy of 41.6 meV per atom, and at 298 K an entropy of 28.8 and a heat capacity of 22.2 J/(K·mol of atoms).", "The remaining notes are on the crystal's structure and ground state.", "The crystal lies 40 meV per atom above another structure of this formula, one from the Materials Project in space group P4/nmm."]}, "run_times": {"this_property": ["Our DFT code, r²SCAN single point, 11 runs (12 atoms, 96 k-points): 14 to 31 s each on 4 vCPUs (AMD EPYC), summing to 4.8 min.", "Our DFT code, r²SCAN single point, 40 runs: from 13 s (24 atoms, 48 k-points) to 39 s (48 atoms, 24 k-points) on 16 vCPUs (AMD EPYC), summing to 17 min.", "Our DFT code, r²SCAN DFPT permittivity and Born charges with their ground state (12 atoms, 72 k-points, further k-points of its own for the field's response): 19 s on 16 vCPUs (AMD EPYC).", "phonopy, phonon spectrum and thermal properties from given force constants (12 atoms): 4 s on 4 vCPUs (Intel Xeon).", "phonopy, phonon density of states from given force constants (12 atoms): 3 s on 4 vCPUs (Intel Xeon).", "phonopy, phonon dispersion from given force constants (12 atoms): 2 s on 4 vCPUs (Intel Xeon).", "Together these used 4.8 vCPU-hours."]}}